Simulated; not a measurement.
{"formula": "C30H24N4", "space_group": "P-1", "property": "band gap under pressure", "method": {"name": "r²SCAN+rVV10, from cells of slightly less and more volume with the shape and atoms relaxed, at 0 K", "program": "dft", "known_error": "In our tests of r²SCAN on nine mostly stiff crystals without moments, the gap's dE/d ln V was on average 1.0 eV from the measured one and its dE/dP 7 meV per GPa, though a soft crystal's error per GPa can be many times that."}, "notes": ["Its molecules, chains or layers are only weakly bound to one another, so the modulus, and any slope per GPa, is rough.", "The remaining notes are on the crystal's structure and ground state.", "In a crystal of molecules, the gap in r²SCAN+rVV10 was typically 35 to 45% narrower than by G₀W₀ in our tests."], "structure": {"cell": {"a": 5.852, "b": 7.015, "c": 13.708, "alpha": 88.73, "beta": 72.75, "gamma": 84.86}, "sites": [["C", "2i", 0.0048, 0.4626, 0.0469], ["C", "2i", 0.0275, 0.9764, 0.2285], ["C", "2i", 0.1048, 0.5135, 0.7199], ["C", "2i", 0.0583, 0.9215, 0.1282], ["C", "2i", 0.1513, 0.5903, 0.6227], ["C", "2i", 0.2187, 0.3442, 0.0322], ["C", "2i", 0.2609, 0.5371, 0.7774], ["C", "2i", 0.2676, 0.8148, 0.0759], ["C", "2i", 0.3524, 0.6917, 0.5805], ["C", "2i", 0.3379, 0.3495, 0.9279], ["C", "2i", 0.3924, 0.7784, 0.4767], ["C", "2i", 0.4636, 0.6356, 0.7366], ["C", "2i", 0.3967, 0.8341, 0.225], ["C", "2i", 0.5084, 0.7117, 0.6387], ["C", "2i", 0.4423, 0.7634, 0.1253], ["H", "2i", 0.0285, 0.5715, 0.5785], ["H", "2i", 0.0813, 0.0398, 0.9077], ["H", "2i", 0.0514, 0.5653, 0.2481], ["H", "2i", 0.1363, 0.9425, 0.7279], ["H", "2i", 0.2585, 0.8982, 0.4776], ["H", "2i", 0.2788, 0.2559, 0.0867], ["H", "2i", 0.3735, 0.6739, 0.4224], ["H", "2i", 0.2954, 0.7667, -0.0016], ["H", "2i", 0.3364, 0.207, 0.3906], ["H", "2i", 0.4682, 0.1924, 0.7353], ["H", "2i", 0.4165, 0.344, 0.2183], ["H", "2i", 0.5705, 0.8299, 0.4478], ["N", "2i", 0.2005, 0.469, 0.8795], ["N", "2i", 0.1954, 0.9367, 0.2759]], "relaxed_in": "r²SCAN+rVV10", "starting_structure": "a measured one from the Crystallography Open Database"}, "values": {"gap_slope_with_pressure_meV_per_GPa": null, "gap_slope_with_log_volume_eV": null, "least_direct_gap_slope_with_log_volume_eV": 1.14, "hydrostatic_bulk_modulus_GPa": 10.5}, "ground_state": {"method": "r²SCAN+rVV10", "program": "dft", "energy_above_hull_meV_per_atom": 194, "band_gap_eV": 2.24, "magnetic_order": "none"}, "notes_on_the_results": {"notes": ["With 2% less and more volume (steps of 0.02 in ln V), and the shape and atoms relaxed, the pressure changes by +0.23 and −0.19 GPa, which is a bulk modulus of 10.5 GPa. Each 1% of volume changes a by 0.44%, b by 0.36% and c by 0.18%, and the angles too.", "The r²SCAN+rVV10 gap changes by −43 meV when squeezed and by +28 meV when stretched. Those make no single slope, as the bottom of the conduction bands moves to another k-point when stretched. The squeezed side alone gives a dE/d ln V of 2.13 eV and the stretched side 1.42, and neither counts as a result.", "The least direct gap changes by −23 meV when squeezed and by +23 meV when stretched, so its dE/d ln V is 1.14 eV and its dE/dP is −108.8 meV per GPa.", "The remaining notes are on the crystal's structure and ground state.", "Its volume ends 7% smaller than in the measured structure from which it began. The calculation leaves out thermal and zero-point expansion."]}, "run_times": {"this_property": ["r²SCAN+rVV10 relaxation in a fixed cell, 11 runs (58 atoms, 80 k-points): from 27 s (1 step) to 3.9 min (9 steps) on 16 vCPUs, summing to 16 min.", "r²SCAN+rVV10 single point with band energies, 3 runs (58 atoms, 24 k-points): from 18 s to 36 s (both of those: bands at 60 k-points) on 16 vCPUs (Intel Xeon), summing to 76 s.", "Together these used 4.6 vCPU-hours."]}}